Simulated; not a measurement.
{"formula": "NbN", "space_group": "Fm-3m", "property": "the elastic constants, and the bulk, shear and Young's moduli", "method": {"name": "small strains, starting from the crystal as relaxed in LDA", "program": "our DFT code", "run_in": "LDA", "as_run": ["Our DFT code strained the relaxed crystal, in LDA."], "in_general": "The cell is strained slightly along each independent direction, its atoms are relaxed, and the elastic constants are read from the stresses, in the ground state's own method and magnetic order. The moduli are Hill's means for a dense polycrystal at 0 K. They say how a perfect crystal gives at first, and nothing of when it yields or breaks. Our DFT code, VASP or ABINIT gives the forces and stresses, and our own scripts fit the constants to them. Outside our DFT code they also relax the atoms, and they correct VASP's stress for its cutoff."}, "notes": ["Our DFT code strained the relaxed crystal, in LDA."], "caution": "Some of these results are doubtful; see the notes after them.", "values": {"bulk_modulus_in_GPa": 353, "shear_modulus_in_GPa": 148, "Young's_modulus_in_GPa": 390}, "structure": {"cell": {"a": 4.356}, "sites": [["Nb", "4a", 0, 0, 0], ["N", "4b", 0.5, 0.5, 0.5]], "relaxed_in": "LDA", "starting_structure": "a measured one from the Crystallography Open Database"}, "notes_on_the_results": {"notes": ["Elastic constants in GPa (atoms relaxed under strains of about 2%): C₁₁ = 783, C₁₂ = 138, C₄₄ = 82.5.", "A polycrystal, by Hill's mean: bulk modulus 353 GPa, shear modulus 148 GPa, Young's modulus 390 GPa, Poisson's ratio 0.32. The crystal is so anisotropic that the mean is only a rough guide, since Reuss's and Voigt's bounds put the shear modulus between 117 and 179 GPa."]}, "run_times": {"this_calculation": ["Our DFT code, LDA relaxation in a fixed cell for the elastic constants, 2 runs (2 atoms, 26×26×26 k-mesh, 1 step): 3 s each on 16 vCPUs (AMD EPYC)."]}}